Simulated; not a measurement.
{"formula": "TiMnPtGa", "space_group": "F-43m", "property": "magnetic ground state among collinear orders", "method": {"name": "r²SCAN", "program": "dft", "known_error": "On metals of V to Ni other than oxides and halides in our tests, it told rightly whether a magnet has a net moment or is an antiferromagnet in 82 of 96, made strong magnets' net moments 14% too large on average, and gave moments to 13 of 22 that have no magnetic order. Its competing phases and elements may have used any of our builds. Put on one zero, their energies agreed within 0.13 meV per atom in nine of ten, but about one magnetic run in fifty ended in another state."}, "notes": ["The moments are spins alone, and a site's is that within a sphere whose radius is about 0.4 of its atom's shortest bond.", "The values with spin–orbit coupling rest on a further run, with no atom moved and the spins started along c. All the others leave it out.", "Plain r²SCAN's moments in the antiferromagnetic metals that we tested were about right where the measured ones are large, but 1 to 2 μB too high where those are about 2 μB or less. Plain r²SCAN also gives moments, small or large, to many metals that have no magnetic order."], "caution": "Some of these results are doubtful; see the notes after them.", "values": {"magnetic_order": "antiferromagnetic", "kind_of_order_is_decided_in_this_method": true, "net_moment_μB_per_formula_unit": 0.0, "site_moments_μB": {"Mn": [3.47, -3.47], "Pt": [0.05, -0.05]}, "with_spin_orbit": {"sizes_of_spin_moments_μB": {"Mn": 3.47}}, "without_it_on_the_same_k_points": {"sizes_of_spin_moments_μB": {"Mn": 3.47}}, "list_of_orders": [{"order": "the ground state's order (spins opposed in 2/3 of the Mn–Mn pairs at 4.37 Å and none at 6.18 Å)", "energy_meV_per_magnetic_atom": -131}, {"order": "spins opposed in 2/3 of the Mn–Mn pairs at 4.37 Å and 1/3 at 6.18 Å", "energy_meV_per_magnetic_atom": -82}, {"order": "spins opposed in half of the Mn–Mn pairs at 4.37 Å and all at 6.18 Å", "energy_meV_per_magnetic_atom": -32}, {"order": "parallel spins on Mn with Ti opposed", "energy_meV_per_magnetic_atom": 0}]}, "structure": {"cell": {"a": 6.173}, "sites": [["Ti", "4a", 0, 0, 0], ["Mn", "4c", 0.25, 0.25, 0.25], ["Pt", "4d", 0.75, 0.75, 0.75], ["Ga", "4b", 0.5, 0.5, 0.5]], "relaxed_in": "r²SCAN", "starting_structure": "a calculated one from the Open Quantum Materials Database"}, "ground_state": {"method": "r²SCAN", "program": "dft", "energy_above_hull_meV_per_atom": 120}, "notes_on_the_results": {"notes": ["By their coarse meshes of k-points, the list's energies can be several meV off.", "Spins are opposed in 2/3 of the Mn–Mn pairs at 4.37 Å and in none at 6.17 Å. The spins form alternating (100) layers, 3.1 Å apart.", "This is the lowest state found from five collinear starts. The list's distances and energies, per Mn, are from rougher runs with fewer k-points, on the structure relaxed from parallel spins. With the two compared states relaxed and with the full k-points, this state lies 137 meV per Mn below the state whose large Mn spins are parallel.", "In its magnetic order, a distortion strains the crystal by up to 2.7%, which is averaged out in the structure that is given."]}}